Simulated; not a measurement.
{"formula": "KFeZrS3", "space_group": "Cmcm", "property": "magnetic ground state among collinear orders", "method": {"name": "r²SCAN", "program": "dft", "known_error": "On metals of V to Ni other than oxides and halides in our tests, it told rightly whether a magnet has a net moment or is an antiferromagnet in 82 of 96, made strong magnets' net moments 14% too large on average, and gave moments to 13 of 22 that have no magnetic order. Its competing phases and elements may have used any of our builds. Put on one zero, their energies agreed within 0.13 meV per atom in nine of ten, but about one magnetic run in fifty ended in another state."}, "notes": ["The moments are spins alone, and a site's is that within a sphere whose radius is about 0.4 of its atom's shortest bond.", "A label such as S1 counts that element's sites, in the structure's order.", "Without a U, r²SCAN can turn an insulating sulfide or selenide with moments into a metal, as r²SCAN did GaV₄S₈ in our tests, though most such metals had no gap in HSE06 either.", "r²SCAN can give a metal moments that are too large, or that the real one lacks, and can choose the wrong order."], "caution": "Some of these results are doubtful; see the notes after them.", "structure": {"cell": {"a": 3.75, "b": 14.321, "c": 9.773}, "sites": [["K", "4c", 0, 0.2554, 0.25], ["Fe", "4c", 0, 0.5297, 0.25], ["Zr", "4a", 0, 0, 0], ["S", "4c", 0, 0.9319, 0.25], ["S", "8f", 0, 0.3799, 0.5574]], "relaxed_in": "r²SCAN", "starting_structure": "a calculated one from the Alexandria database"}, "values": {"magnetic_order": "ferromagnetic", "kind_of_order_is_decided_in_this_method": false, "net_moment_μB_per_formula_unit": 3.0, "magnetisation_T": 0.27, "site_moments_μB": {"Fe": 2.88, "Zr": -0.18, "S1": 0.07, "S2": 0.04}, "spin_polarisation_at_fermi_level_percent": -100, "whole_band_gap_of_the_insulating_spin_eV": 1.1, "list_of_orders": [{"order": "parallel spins", "energy_meV_per_magnetic_atom": 0}, {"order": "spins opposed in none of the Fe–Fe pairs at 3.75 Å, none at 4.96 Å and all at 7.40 Å", "energy_meV_per_magnetic_atom": 0.1}, {"order": "spins opposed in half of the Fe–Fe pairs at 3.75 Å, none at 4.96 Å and 1/4 at 7.40 Å", "energy_meV_per_magnetic_atom": 16.3}, {"order": "spins opposed in all of the Fe–Fe pairs at 3.75 Å, none at 4.96 Å and half at 7.40 Å", "energy_meV_per_magnetic_atom": 27}]}, "ground_state": {"method": "r²SCAN", "program": "dft", "energy_above_hull_meV_per_atom": 0}, "notes_on_the_results": {"notes": ["By their coarse meshes of k-points, the list's energies can be several meV off.", "The polarisation is averaged over about 0.1 eV, and is negative since it favours the minority spin.", "The magnetic order is undecided, since the lowest states are too close to rank with confidence. The values are for one of them.", "This is the lowest state found from 11 collinear starts. The list's distances and energies, per Fe, are from rougher runs with fewer k-points, on the structure relaxed from parallel spins. The list leaves out further states, from +35 up.", "It is a half-metal, with its gap in the majority spin."]}}